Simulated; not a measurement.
{"formula": "SrIrSbO6", "space_group": "P-31c", "property": "magnetic ordering temperature, exchange couplings and magnons", "method": {"name": "r²SCAN fit to collinear orders' energies, with a classical Monte Carlo", "program": "The DFT code and UppASD 6.0.2", "known_error": "On insulators in our tests, it came within a quarter of the measured ordering temperature for 8 of 17, and was mostly too high."}, "notes": ["These values belong to the calculated collinear order, which may well not be the real one, and another order would have others.", "The couplings are from the energies of collinear orders, with the relaxed crystal held. 10 runs were made, in cells of up to 36 atoms. The k-meshes have 40 to 75 points.", "The magnons are from linear spin-wave theory without anisotropy.", "The Curie–Weiss temperature is much rougher than an ordering temperature, and can have the wrong sign where couplings compete.", "A coupling's neighbours are the number of such pairs that an atom of its first site has, on average.", "With the same couplings, quantum spins S would have mean-field and Curie–Weiss temperatures (S + 1)/S times as large as these classical ones.", "The values leave out spin–orbit coupling.", "The remaining notes are on the crystal's structure and ground state.", "With spin–orbit coupling a gap in r²SCAN is usually too narrow, so it needn't be nearer the real one than the gap without.", "The magnetic orders were compared without spin–orbit coupling, which is strong on Ir, and can change which is lowest.", "r²SCAN can choose the wrong magnetic order, or give one to a crystal that really has none."], "caution": "Some of these results are doubtful; see the notes after them.", "structure": {"cell": {"a": 5.274, "c": 10.719}, "sites": [["Sr", "2b", 0, 0, 0], ["Ir", "2c", "1/3", "2/3", 0.25], ["Sb", "2d", "2/3", "1/3", 0.25], ["O", "12i", 0.0047, 0.3797, 0.148]], "relaxed_in": "r²SCAN", "starting_structure": "a calculated one from the Alexandria database"}, "values": {"neel_temperature_K": 59, "mean_field_temperature_K": 101, "curie_weiss_temperature_K": 98, "model_keeps_the_order": true, "magnon_bandwidth_meV": 39, "fastest_magnon_speed_km_per_s": 2.0, "slowest_magnon_speed_km_per_s": 0.35, "mean_spins_with_what_they_induce_μB": {"Ir": 2.0}, "chief_couplings": [{"pair": "Ir–Ir", "distance_Å": 5.27, "neighbours": 6, "spins": "parallel", "J_meV": 4.28}, {"pair": "Ir–Ir", "distance_Å": 6.16, "neighbours": 6, "spins": "opposed", "J_meV": 0.05}, {"pair": "Ir–Ir", "distance_Å": 8.11, "neighbours": 6, "spins": "opposed", "J_meV": -0.12}]}, "ground_state": {"method": "r²SCAN", "program": "dft", "energy_above_hull_meV_per_atom": 34, "magnetic_order": "antiferromagnetic", "kind_of_order_is_decided_in_this_method": false}, "notes_on_the_results": {"notes": ["They are fitted to E = −Σ J e·e over pairs of unit vectors, so a positive J favours parallel spins. There are 3 couplings, out to 8.1 Å, which take in those of longer bonds. The fit misses the energies by 0.02 meV per spin, where those energies span 18 meV per spin.", "All of one atom's couplings add up to: Ir +26.1 meV. In such a sum each counts as positive where it favours this order. In the model, parallel spins lie 0.44 meV per spin above this order, with the structure held.", "In the model this order is stable against every small turn, so no spiral, canting or other order lies lower.", "In one direction its order has next to no stiffness, since its layers or chains are hardly coupled or since couplings cancel, and a lone layer or chain of such spins never quite orders. So the Monte Carlo's figure is only an estimate: the temperature at which the order spreads across the finite sample that was simulated, or across one of its layers. Whether and where the real crystal orders would depend on its anisotropy and on quantum fluctuations, which are left out.", "The remaining notes are on the crystal's structure and ground state.", "The magnetic order is undecided, since the lowest states are too close to rank with confidence.", "Without a U, the gap in r²SCAN of a compound with moments on an open d shell can be several times too narrow.", "By the formula's charges, its Ir has four 5d electrons, and in an octahedron spin–orbit coupling usually leaves such an ion with no moment (J = 0). So the real crystal may well have no moments on Ir, and no order of them. In our tests K₂OsBr₆ and Ba₂YIrO₆ kept their moments even with the coupling, though both are really non-magnetic (Warzanowski et al., doi:10.1103/PhysRevB.108.125120, 2023; and Hammerath et al., arXiv:1707.06027, 2017)."]}, "run_times": {"this_property": ["r²SCAN single point, 2 runs (18 atoms, 75 k-points, spin-polarised): 16 to 24 s each on 4 vCPUs (AMD EPYC).", "r²SCAN single point, 8 runs (36 atoms, spin-polarised): from 12 s (48 k-points) to 36 s (40 k-points) on 16 vCPUs (AMD EPYC), summing to 2.7 min.", "UppASD, classical Heisenberg Monte Carlo temperature scan with the model's ground state and spin waves (2 spins and 18 couplings per cell, supercells of some thousands of spins): 42 s on 16 vCPUs (AMD EPYC).", "Together these used 58 vCPU-minutes."]}}